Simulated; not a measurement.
{"formula": "K3Sr2NpSe6", "space_group": "C2/m", "property": "electric field gradients and quadrupole couplings", "method": {"name": "r²SCAN+rVV10", "program": "dft", "known_error": "In our tests on 74 crystals, none a known magnet or with a U, 83 quadrupole couplings lay typically 10% from the measured ones, but small ones can be far off, and in four salts with nearly degenerate d orbitals Fe's Mössbauer splittings were mostly 1.6 to 3 times too large."}, "notes": ["The gradients are for atoms at rest. Vzz is the tensor's principal value of largest size. A coupling is the size of eQVzz/h, for the isotope's tabulated quadrupole moment Q (Stone, IAEA, INDC(NDS)-0833, 2021). A site's number counts its element's sites in the structure's order.", "Spin–orbit coupling is left out, which can move the gradients at and beside Np. In our tests it moved some heavy elements' by next to nothing, and Bi's in Bi₂Se₃ by over half.", "The gradients are those of the magnetic state, whose order, uneven filling of the orbitals or slight distortion can give a site a gradient or an asymmetry that the structure's symmetry forbids. Where it makes a site's atoms differ, the largest is given. An NQR line leaves out the hyperfine field of that order, which would split it.", "The remaining notes are on the crystal's structure and ground state.", "A partly filled 5f shell has several states in r²SCAN, and a calculation can end in one that is up to 0.1 eV per atom above the lowest, with another gap and another ranking of the magnetic orders.", "The ground state's moments on neptunium are the spins alone, without the orbital moments that spin–orbit coupling brings. The real moments on neptunium, and their order, may be quite different, or they may vanish.", "r²SCAN puts the filled 5f levels of neptunium too high and the empty ones too low, so the real gap may be much wider than r²SCAN's.", "r²SCAN+rVV10 can choose the wrong magnetic order, or give one to a crystal that really has none."], "caution": "Some of these results are doubtful; see the notes after them.", "structure": {"cell": {"a": 7.6, "b": 13.061, "c": 7.908, "beta": 108.51}, "sites": [["K", "2a", 0, 0, 0], ["K", "4g", 0, 0.3272, 0], ["Sr", "4h", 0, 0.1666, 0.5], ["Np", "2d", 0, 0.5, 0.5], ["Se", "4i", 0.2695, 0, 0.7117], ["Se", "8j", 0.2239, 0.3488, 0.7132]], "relaxed_in": "r²SCAN+rVV10", "starting_structure": "a calculated one from the Alexandria database"}, "values": {"sites": {"K1": {"Vzz_1e21_V_per_m2": -1.96, "asymmetry": 0.92, "Vzz_axis": "at 38° to its shortest bond (to Se)", "isotope": "39K", "quadrupole_coupling_size_MHz": 2.86, "highest_NQR_line_MHz": 1.62}, "K2": {"Vzz_1e21_V_per_m2": -1.33, "asymmetry": 0.01, "Vzz_axis": "at 25° to its shortest bond (to Se)", "isotope": "39K", "quadrupole_coupling_size_MHz": 1.94, "highest_NQR_line_MHz": 0.97}, "Sr": {"Vzz_1e21_V_per_m2": 2.22, "asymmetry": 0.09, "isotope": "87Sr", "quadrupole_coupling_size_MHz": 16.4, "highest_NQR_line_MHz": 2.73}, "Np": {"Vzz_1e21_V_per_m2": null}, "Se1": {"Vzz_1e21_V_per_m2": 6.81, "asymmetry": 0.25}, "Se2": {"Vzz_1e21_V_per_m2": 6.67, "asymmetry": 0.16}}}, "ground_state": {"method": "r²SCAN+rVV10", "program": "dft", "energy_above_hull_meV_per_atom": null, "magnetic_order": "antiferromagnetic"}, "notes_on_the_results": {"notes": ["In 10²¹ V/m², Vzz comes out as +2.67 (asymmetry 0.51) at Np. That isn't given as a value, since the f shell may be partly filled, and this calculation can't be relied on for which of its orbitals are filled.", "Where the asymmetry is near 1, Vzz's sign and axis say little.", "The remaining notes are on the crystal's structure and ground state.", "The f electrons can settle in several states here, and a plain start needn't reach the lowest. So after a first relaxation and search of the magnetic orders, the DFT code searched for it, on coarse settings and with no symmetry imposed. The r²SCAN+rVV10 structure and order were then found again, starting from that search's orbitals. A lower state may still exist, as in a larger cell. The crystal isn't compared with competing phases, since their orbitals weren't searched in that way. The ground state wasn't run with spin–orbit coupling."]}, "run_times": {"this_property": ["r²SCAN+rVV10 single point with electric field gradients (24 atoms, 72 k-points, spin-polarised): 35 min on 4 vCPUs (Intel Xeon)."]}}